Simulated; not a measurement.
{"formula": "YZn4", "space_group": "Cmcm", "property": "orbital make-up of the electronic states", "method": {"name": "r²SCAN, with Löwdin's projections of the states", "program": "our DFT code", "known_error": "In our tests on 61 crystals, our DFT code and VASP agreed within 0.05 eV on a centre and 1 point on a share nine times in ten, but another choice of orbitals often changes a share by 10 to 60% of itself, and typically moves a centre by 0.1 eV, or by 0.3 for an early metal's d and 0.7 for a metal's p."}, "notes": ["Our DFT code projects the states on free atoms' orbitals, made orthogonal by Löwdin's method, and our own script averages over energy, so counts and shares are approximate.", "A shell's centre is the mean energy of the middle 80% of its filled states, over all its element's atoms, and its marks are the means around their 10% and 90% points. Its count includes its share of the bonds, so a formally empty shell has one too.", "In our tests against measurement (in arXiv:1505.05245 and arXiv:2007.11150), r²SCAN put the d states of Zn and Cd 1.6 to 3.2 eV too high.", "Energies are from the Fermi level, and states are counted down to −17 eV. A shell may have gaps between its marks, so its centre is a mean and needn't be a level. Weight in a distant band can pull a mark far out, and the centre too.", "Densities of states are of both spins, and are converged to about 5%, except beside narrow peaks and in dips. Those at the Fermi level are averaged over about 0.1 eV, so beside a steep edge they take in its tail.", "The d shell of Y is wide enough to take in part of the neighbours' states, so its weight in the filled states and at the Fermi level can be too high."], "caution": "Some of these results are doubtful; see the notes after them.", "values": {"filled_shells": {"Y 4d": {"electrons_per_atom": 2.7, "centre_eV": -1.89, "lower_mark_eV": -6.2, "upper_mark_eV": -0.2}, "Zn 3d": {"electrons_per_atom": 10.0, "centre_eV": -7.43, "lower_mark_eV": -8.0, "upper_mark_eV": -6.8}}, "states_at_the_fermi_level_per_eV_per_atom": 0.38, "mean_states_per_eV_per_atom_in_ranges_from_the_fermi_level": {"−1.5 to 0 eV": 0.48, "−0.3 to 0 eV": 0.43, "0 to 0.3 eV": 0.39, "0 to 1.5 eV": 0.32}, "shares_at_the_fermi_level_percent": {"Y 4d": 55, "Zn 3d": 2, "the rest": 43}, "states_at_the_fermi_level_per_eV_per_atom_of_its_element": {"Y 4d": 1.04, "Zn 3d": 0.009}}, "structure": {"cell": {"a": 6.04, "b": 10.113, "c": 5.784}, "sites": [["Y", "4c", 0, 0.2358, 0.25], ["Zn", "4c", 0, 0.6532, 0.25], ["Zn", "4c", 0, 0.8902, 0.25], ["Zn", "8e", 0.2819, 0, 0]], "relaxed_in": "r²SCAN", "starting_structure": "a calculated one from the Alexandria database"}, "ground_state": {"method": "r²SCAN", "program": "our DFT code", "energy_above_hull_meV_per_atom": 10, "magnetic_order": "none"}, "notes_on_the_results": {"notes": ["Within 1.5 eV of the Fermi level the density of states, per eV and atom and averaged over about 0.1 eV, is highest (0.65) at −0.65 eV. It stays above half of that from −2.08 to +0.97 eV, which reaches beyond those 1.5 eV. Within 1.5 eV of the Fermi level it is lowest (0.17) at the upper end of that range.", "The rest of the states lies in shells that aren't named, such as most elements' outer s, or in no orbital, as between the atoms. At the Fermi level it is so large that the named shells are a poor description. Most metals' empty p shells aren't projected on, so their neighbours' counts and shares take in part of that weight."]}, "run_times": {"this_property": ["Our DFT code, r²SCAN single point with density of states (10 atoms, 294 k-points, 2,028-point k-mesh for the density of states): 26 s on 16 vCPUs (AMD EPYC)."]}}